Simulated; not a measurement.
{"material": "amorphous Ga₀.₉Ge₀.₁O₁.₅₅ on Si", "family": "amorphous insulators on silicon, germanium and other cubic channels", "design": {"channel": "Si", "host": "Ga", "guest": "Ge", "share": 0.1, "nitrogen": 0}, "what": "one cell of amorphous Ga₀.₉Ge₀.₁O₁.₅₅", "formula": "Ga44Ge5O76", "method": "Quenched from the melt with the learned potential PET-MAD, which also gave the vibrations, and relaxed with its cell in r²SCAN (our DFT code). The gap with vibrations is from one snapshot, so its difference from the gap at rest is noisy. A gap is at Γ. It passes over one filled level for every 20 anions, and up to as many empty ones that are spread over fewer than ten atoms. The optical permittivity is from r²SCAN in VASP.", "check_against_measurements": {"summary": "This method failed its check, against internal photoemission from one group on 12 channels and photoemission from seven groups on silicon. Between channels, a change in the insulator's conduction edge over the channel's valence edge was 0.68 eV off (root mean square), where 0.5 was allowed and predicting no change gives 0.70. A change of insulator was 0.69 eV off for electrons, against 0.64, and 0.87 for holes, against 0.92. Without silica, both were about twice as far off as predicting no change. Against internal photoemission, the conduction edges of insulators other than silica lay 0.5 eV too low on silicon, on average, and 0.5 eV too high on germanium. Barriers for holes were 0.7 eV too high on average, and Al₂O₃'s and HfO₂'s on silicon 0.9 to 2.3 eV too high. Nine of the alloy channels weren't compared, SiGe among them. The channel's gap, which the barrier for electrons subtracts, is unchecked, as are the density, the permittivity and the bonds.", "properties": {}}, "caveats": ["By our own rule, a cell is partly crystallised if its cations' strongest Bragg peak is over half a perfect crystal's. Glassy ones have 0.15 to 0.4 of it, and some lie between.", "The hybrid's gaps of these glasses can miss those of real films by about 2 eV either way. Silica's is 9.9 eV against a measured 8.9 (Afanas'ev and Stesmans, 2000)."], "quench_ps": 14.4, "partly_crystallised": false, "density_g_cm3": 4.603, "optical_permittivity_zz": 3.159, "gap_ev": {"r2scan": 2.578, "hse06": 3.745, "dielectric_dependent_pbe0": 5.155, "dielectric_dependent_pbe0_with_vibrations": 4.671}, "cations": {"Ga": {"anions_around": 4.364, "median_bond_angstrom": 1.884}, "Ge": {"anions_around": 4.2, "median_bond_angstrom": 1.783}}, "largest_force_left_ev_angstrom": 0.045, "structure_from_learned_potential": {"lattice_angstrom": [[11.885, 0.0, 0.0], [0.0, 11.885, 0.0], [0.0, 0.0, 11.885]], "sites_fractional": [["Ga", 0.5011, 0.341, 0.178], ["O", 0.2228, 0.1145, 0.4062], ["O", 0.8262, 0.7163, 0.8626], ["O", 0.2704, 0.1662, 0.9096], ["Ga", 0.7936, 0.6895, 0.2443], ["O", 0.0993, 0.0096, 0.9956], ["O", 0.8484, 0.2354, 0.8967], ["Ga", 0.6474, 0.932, 0.024], ["O", 0.7684, 0.0569, 0.2554], ["Ge", 0.1075, 0.8759, 0.0728], ["Ga", 0.4018, 0.6469, 0.9411], ["O", 0.8264, 0.5812, 0.6972], ["O", 0.8047, 0.8989, 0.0456], ["Ga", 0.838, 0.8167, 0.4479], ["O", 0.9382, 0.9011, 0.7946], ["Ga", 0.1116, 0.858, 0.532], ["O", 0.4734, 0.5366, 0.8556], ["O", 0.8706, 0.8255, 0.2775], ["O", 0.6225, 0.3305, 0.9286], ["O", 0.4754, 0.0536, 0.8189], ["O", 0.7172, 0.216, 0.373], ["Ga", 0.2662, 0.1728, 0.5345], ["O", 0.2609, 0.5786, 0.9829], ["Ge", 0.5958, 0.3242, 0.7872], ["O", 0.1312, 0.6709, 0.7946], ["Ga", 0.8306, 0.2195, 0.7461], ["O", 0.7498, 0.6868, 0.4019], ["O", 0.5739, 0.8227, 0.4348], ["Ga", 0.5476, 0.8756, 0.2656], ["O", 0.0583, 0.4888, 0.4102], ["Ga", 0.7522, 0.9733, 0.6146], ["Ga", 0.1965, 0.4141, 0.4294], ["O", 0.0547, 0.1176, 0.7933], ["Ga", 0.826, 0.2096, 0.2277], ["Ga", 0.8956, 0.8405, 0.9285], ["O", 0.245, 0.8331, 0.0789], ["Ga", 0.6855, 0.2158, 0.0126], ["Ga", 0.3184, 0.9504, 0.651], ["O", 0.7722, 0.4276, 0.4678], ["O", 0.0574, 0.9855, 0.5953], ["Ga", 0.0759, 0.3254, 0.1989], ["Ga", 0.9293, 0.3584, 0.9428], ["Ga", 0.7177, 0.4561, 0.0675], ["O", 0.3805, 0.7497, 0.8274], ["O", 0.4491, 0.6902, 0.0824], ["Ga", 0.5156, 0.9399, 0.5217], ["O", 0.238, 0.9335, 0.7941], ["Ga", 0.2538, 0.5188, 0.1245], ["O", 0.2332, 0.8151, 0.6169], ["Ga", 0.2337, 0.7763, 0.774], ["O", 0.5698, 0.4761, 0.1005], ["O", 0.2956, 0.6177, 0.2396], ["O", 0.4624, 0.8859, 0.6602], ["O", 0.5827, 0.8336, 0.9316], ["Ge", 0.9853, 0.0147, 0.7181], ["O", 0.9917, 0.7864, 0.4579], ["Ga", 0.5816, 0.6358, 0.1494], ["O", 0.3296, 0.0422, 0.225], ["Ga", 0.7599, 0.7269, 0.7187], ["O", 0.682, 0.0733, 0.9541], ["O", 0.7655, 0.3078, 0.1163], ["O", 0.4167, 0.2298, 0.2646], ["Ga", 0.0428, 0.8274, 0.3104], ["O", 0.1406, 0.1825, 0.1749], ["Ga", 0.4801, 0.0975, 0.2002], ["O", 0.9353, 0.3125, 0.2867], ["Ga", 0.3321, 0.7552, 0.178], ["Ga", 0.6331, 0.3409, 0.4229], ["O", 0.2654, 0.3261, 0.5453], ["O", 0.545, 0.9677, 0.1338], ["O", 0.4475, 0.3033, 0.7731], ["O", 0.8116, 0.468, 0.9465], ["O", 0.1702, 0.8828, 0.3878], ["O", 0.6493, 0.7756, 0.2044], ["O", 0.3352, 0.4911, 0.4298], ["O", 0.2235, 0.4152, 0.8173], ["O", 0.6293, 0.0475, 0.5388], ["O", 0.8561, 0.0823, 0.6734], ["O", 0.4034, 0.5044, 0.6555], ["O", 0.872, 0.3427, 0.6727], ["O", 0.64, 0.4429, 0.71], ["Ge", 0.6948, 0.065, 0.3918], ["Ga", 0.2656, 0.1857, 0.2697], ["O", 0.3054, 0.1113, 0.6661], ["Ga", 0.9011, 0.4383, 0.3772], ["Ga", 0.3757, 0.1644, 0.8047], ["Ga", 0.1524, 0.5395, 0.8654], ["O", 0.9069, 0.1125, 0.1246], ["O", 0.7376, 0.6025, 0.1286], ["O", 0.8027, 0.9734, 0.4555], ["Ga", 0.8793, 0.5712, 0.8489], ["Ga", 0.053, 0.577, 0.2707], ["O", 0.3964, 0.8396, 0.289], ["O", 0.5327, 0.3178, 0.5348], ["O", 0.8976, 0.5635, 0.2823], ["O", 0.5615, 0.2091, 0.1145], ["O", 0.5584, 0.022, 0.3389], ["O", 0.7945, 0.8184, 0.6012], ["O", 0.1919, 0.3262, 0.3086], ["O", 0.5807, 0.584, 0.5384], ["O", 0.5508, 0.4095, 0.3136], ["Ga", 0.5388, 0.5731, 0.696], ["Ga", 0.3658, 0.4407, 0.7941], ["O", 0.37, 0.9798, 0.4941], ["O", 0.0256, 0.2964, 0.0434], ["Ga", 0.3, 0.9611, 0.3541], ["O", 0.5282, 0.6279, 0.3084], ["Ga", 0.5252, 0.8334, 0.7925], ["O", 0.1071, 0.4781, 0.1611], ["Ga", 0.045, 0.1395, 0.0645], ["Ga", 0.4102, 0.4052, 0.5378], ["Ga", 0.1776, 0.0567, 0.8659], ["Ga", 0.8707, 0.962, 0.1757], ["O", 0.0342, 0.9349, 0.1917], ["O", 0.0923, 0.7126, 0.2269], ["O", 0.6072, 0.7055, 0.7349], ["O", 0.0054, 0.4867, 0.8785], ["O", 0.6675, 0.2023, 0.7385], ["Ga", 0.6235, 0.0647, 0.81], ["O", 0.0181, 0.7869, 0.0018], ["Ge", 0.6024, 0.6766, 0.4306], ["O", 0.3688, 0.4294, 0.1739], ["Ga", 0.4144, 0.5178, 0.3003], ["Ga", 0.7792, 0.4508, 0.6255], ["O", 0.6755, 0.9367, 0.7456]]}, "structure_after_r2scan": {"lattice_angstrom": [[11.765, 0.003, -0.007], [0.003, 11.851, 0.052], [-0.007, 0.052, 12.023]], "sites_fractional": [["Ga", 0.4932, 0.3392, 0.185], ["O", 0.2209, 0.1122, 0.4119], ["O", 0.8258, 0.7183, 0.862], ["O", 0.2747, 0.1668, 0.9035], ["Ga", 0.7918, 0.6894, 0.2428], ["O", 0.1004, 0.0154, 0.9938], ["O", 0.8699, 0.2359, 0.8816], ["Ga", 0.645, 0.9312, 0.0267], ["O", 0.7641, 0.0573, 0.2531], ["Ge", 0.1082, 0.8806, 0.0707], ["Ga", 0.4038, 0.6458, 0.9421], ["O", 0.8256, 0.5839, 0.6972], ["O", 0.8046, 0.8987, 0.0464], ["Ga", 0.8371, 0.8154, 0.4467], ["O", 0.9391, 0.9044, 0.7965], ["Ga", 0.1122, 0.8485, 0.5297], ["O", 0.4759, 0.5366, 0.8565], ["O", 0.8701, 0.827, 0.2758], ["O", 0.6266, 0.33, 0.9279], ["O", 0.4853, 0.0538, 0.8252], ["O", 0.7148, 0.2156, 0.3737], ["Ga", 0.2642, 0.174, 0.5366], ["O", 0.2613, 0.5777, 0.984], ["Ge", 0.6023, 0.3228, 0.7872], ["O", 0.1312, 0.6722, 0.7953], ["Ga", 0.8442, 0.2231, 0.7358], ["O", 0.7495, 0.6867, 0.4004], ["O", 0.5727, 0.8204, 0.4358], ["Ga", 0.5476, 0.8739, 0.2666], ["O", 0.054, 0.4908, 0.4113], ["Ga", 0.7562, 0.9754, 0.6116], ["Ga", 0.1918, 0.4148, 0.4347], ["O", 0.0635, 0.1179, 0.7796], ["Ga", 0.8241, 0.2097, 0.2258], ["Ga", 0.8946, 0.8424, 0.9283], ["O", 0.2471, 0.8376, 0.0772], ["Ga", 0.6661, 0.2126, 0.021], ["Ga", 0.317, 0.9484, 0.6475], ["O", 0.7677, 0.4319, 0.4647], ["O", 0.0599, 0.9765, 0.5928], ["Ga", 0.0733, 0.327, 0.2017], ["Ga", 0.9341, 0.3599, 0.9388], ["Ga", 0.7122, 0.453, 0.0638], ["O", 0.3819, 0.7506, 0.83], ["O", 0.4496, 0.6908, 0.082], ["Ga", 0.5168, 0.9371, 0.5231], ["O", 0.238, 0.9336, 0.791], ["Ga", 0.2524, 0.5194, 0.125], ["O", 0.2349, 0.8102, 0.6171], ["Ga", 0.2351, 0.7767, 0.7736], ["O", 0.5633, 0.473, 0.1024], ["O", 0.2959, 0.6185, 0.2376], ["O", 0.4645, 0.8903, 0.663], ["O", 0.5856, 0.8343, 0.931], ["Ge", 0.9901, 0.0122, 0.7135], ["O", 0.991, 0.78, 0.455], ["Ga", 0.5799, 0.6324, 0.1519], ["O", 0.3233, 0.0414, 0.2285], ["Ga", 0.7612, 0.7318, 0.7188], ["O", 0.6843, 0.0746, 0.9594], ["O", 0.7542, 0.3025, 0.1167], ["O", 0.4154, 0.2264, 0.2776], ["Ga", 0.0412, 0.8274, 0.308], ["O", 0.1435, 0.1866, 0.1747], ["Ga", 0.4739, 0.0944, 0.2058], ["O", 0.9297, 0.3163, 0.2837], ["Ga", 0.3316, 0.7565, 0.1757], ["Ga", 0.631, 0.3405, 0.4243], ["O", 0.2623, 0.3268, 0.5497], ["O", 0.5431, 0.9674, 0.1359], ["O", 0.4524, 0.3021, 0.7731], ["O", 0.8124, 0.468, 0.9483], ["O", 0.1684, 0.8797, 0.3875], ["O", 0.6489, 0.7742, 0.204], ["O", 0.3319, 0.4923, 0.4328], ["O", 0.2248, 0.4152, 0.8189], ["O", 0.6303, 0.0461, 0.5366], ["O", 0.8628, 0.0834, 0.6651], ["O", 0.4034, 0.5051, 0.6586], ["O", 0.8763, 0.3447, 0.6544], ["O", 0.6436, 0.4438, 0.7117], ["Ge", 0.6943, 0.0645, 0.3903], ["Ga", 0.2616, 0.1865, 0.2778], ["O", 0.3138, 0.1098, 0.6627], ["Ga", 0.8976, 0.4404, 0.3757], ["Ga", 0.3819, 0.1604, 0.8004], ["Ga", 0.154, 0.5403, 0.8651], ["O", 0.9089, 0.114, 0.1277], ["O", 0.7353, 0.5978, 0.13], ["O", 0.8048, 0.9733, 0.4516], ["Ga", 0.8764, 0.5719, 0.8484], ["Ga", 0.0527, 0.5789, 0.2718], ["O", 0.395, 0.838, 0.2879], ["O", 0.5312, 0.3189, 0.5364], ["O", 0.8962, 0.5661, 0.2813], ["O", 0.5412, 0.208, 0.1129], ["O", 0.5566, 0.0196, 0.3394], ["O", 0.7966, 0.8195, 0.5989], ["O", 0.1829, 0.3233, 0.3186], ["O", 0.5818, 0.5831, 0.5406], ["O", 0.5479, 0.4094, 0.3152], ["Ga", 0.5403, 0.5742, 0.6974], ["Ga", 0.3691, 0.4383, 0.7963], ["O", 0.3692, 0.9723, 0.4932], ["O", 0.0236, 0.3005, 0.0469], ["Ga", 0.299, 0.9576, 0.3558], ["O", 0.5269, 0.6271, 0.3106], ["Ga", 0.5253, 0.8354, 0.7944], ["O", 0.1057, 0.4793, 0.1648], ["Ga", 0.0466, 0.144, 0.0655], ["Ga", 0.4081, 0.4073, 0.5415], ["Ga", 0.1793, 0.0577, 0.8634], ["Ga", 0.8696, 0.9636, 0.1747], ["O", 0.0359, 0.9363, 0.1895], ["O", 0.0931, 0.714, 0.2253], ["O", 0.6068, 0.7084, 0.7338], ["O", 0.006, 0.489, 0.875], ["O", 0.6767, 0.2028, 0.7392], ["Ga", 0.6352, 0.0647, 0.8126], ["O", 0.0199, 0.7905, 0.0], ["Ge", 0.6018, 0.6744, 0.4315], ["O", 0.3603, 0.4248, 0.1822], ["Ga", 0.4105, 0.5176, 0.3038], ["Ga", 0.7796, 0.4558, 0.6211], ["O", 0.6848, 0.9381, 0.7456]]}, "run_times": ["r²SCAN and HSE06 on the channel's crystal in our DFT code (8 atoms): 26 s on 16 vCPUs (Intel Xeon).", "melt, quench and vibrations of the glass with PET-MAD, 6 runs (125 atoms): 2,273 to 2,785 s each on 4 vCPUs (AMD EPYC).", "r²SCAN relaxation of the glass in our DFT code, 6 runs (125 atoms): 166 to 715 s each on 16 vCPUs (AMD EPYC, Intel Xeon).", "levels of the glass in our DFT code, once with HSE06 and twice with dielectric-dependent PBE0, 6 runs (125 atoms): 466 to 1,133 s each on 16 vCPUs (AMD EPYC, Intel Xeon).", "melt and quench of the insulator on the channel with PET-MAD, 10 runs (239 atoms): 616 to 1,531 s each on 16 vCPUs (AMD EPYC, Intel Xeon).", "r²SCAN relaxation of the stack in our DFT code, 10 runs (239 atoms): 139 to 289 s each on 16 vCPUs (AMD EPYC, Intel Xeon)."]}